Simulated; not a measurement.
{"formula": "LiTl(NO3)2", "space_group": "C2/c", "property": "band gap", "method": {"name": "HSE06, without phonons or spin–orbit coupling, but for the values that name the coupling", "program": "dft", "known_error": "In our tests on crystals other than halides to which it gave 4 to 6 eV, HSE06 missed 14 measured band gaps by 0.4 eV on average, nearly always too narrow, and 28 edges of absorption by as much, either way."}, "notes": ["The nitrate ion also absorbs light near 4.1 eV, by an excitation within the ion, which a band gap leaves out (in water at 303 nm: Holliman et al., 2017, Sci. Rep. 7, 11105).", "The change that spin–orbit coupling makes to the gap is from HSE06 made self-consistent with it."], "values": {"band_gap_eV": 4.72, "gap_type": "direct", "valence_top_at": "Γ", "conduction_bottom_at": "Γ", "least_direct_gap_eV": 4.72, "band_gap_with_spin_orbit_eV": 4.6, "least_direct_gap_with_spin_orbit_eV": 4.6}, "structure": {"cell": {"a": 8.692, "b": 9.993, "c": 6.346, "beta": 107.87}, "sites": [["Li", "4e", 0, 0.1206, 0.25], ["Tl", "4e", 0, 0.5994, 0.25], ["N", "8f", 0.1995, 0.1182, 0.7236], ["O", "8f", 0.0814, 0.1679, 0.5771], ["O", "8f", 0.178, 0.3128, 0.1896], ["O", "8f", 0.194, 0.0007, 0.2843]], "relaxed_in": "r²SCAN", "starting_structure": "a calculated one from the Alexandria database"}, "ground_state": {"method": "r²SCAN", "program": "dft", "energy_above_hull_meV_per_atom": 20, "band_gap_eV": 3.56, "band_gap_with_spin_orbit_eV": 3.47, "magnetic_order": "none"}, "run_times": {"this_property": ["HSE06 single point with band energies, 2 runs (20 atoms): 13 s (18 k-points, bands at 1 k-point) and 31 s (3×3×3 k-mesh, bands at 5 k-points) on 16 vCPUs (Intel Xeon).", "HSE06+SOC single point with band energies (20 atoms, 18 k-points, bands at 1 k-point): 27 s on 16 vCPUs (AMD EPYC).", "Together these used 19 vCPU-minutes."]}}